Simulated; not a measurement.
{"formula": "KBi2CuS4", "space_group": "Cmc2_1", "property": "refractive index and optical absorption", "method": {"name": "r²SCAN with spin–orbit coupling, by independent particles, with the shift that would give HSE06's gap without the coupling, and without excitons, local fields or phonons", "program": "dft", "known_error": "In our tests it missed 15 measured gaps of compounds of Tl, Pb or Bi by 0.4 eV on average, mostly too low, and eight refractive indices were 4% too high."}, "notes": ["Each transition is smeared by 0.1 eV, which limits how well an onset is placed.", "The remaining notes are on the crystal's structure and ground state.", "The ground state's two gaps alone don't show whether spin–orbit coupling has inverted the bands.", "r²SCAN puts Cu's and Ag's filled d levels too high, so such a compound's gap is typically 0.6 to 1.1 eV too narrow, and can close.", "With spin–orbit coupling a gap in r²SCAN is usually too narrow, unless the bands are inverted, so it needn't be nearer the real one than the gap without."], "caution": "Some of these results are doubtful; see the notes after them.", "structure": {"cell": {"a": 4.022, "b": 13.821, "c": 14.33}, "sites": [["K", "4a", 0, 0.1112, 0], ["Bi", "4a", 0, 0.3493, 0.2098], ["Bi", "4a", 0, 0.3817, 0.827], ["Cu", "4a", 0, 0.1486, 0.5262], ["S", "4a", 0, 0.0158, 0.78], ["S", "4a", 0, 0.2546, 0.373], ["S", "4a", 0, 0.2671, 0.6431], ["S", "4a", 0, 0.4289, 0.0065]], "relaxed_in": "r²SCAN", "starting_structure": "a measured one from the Crystallography Open Database"}, "values": {"refractive_index_at_long_wavelengths": 3.31, "electronic_permittivity": 10.9, "refractive_index_at_589_nm": 3.95, "refractive_index_at_589_nm_by_polarisation": {"along a": 3.98, "along b": 3.83, "along c": 4.04}, "birefringence_at_long_wavelengths": 0.182, "birefringence_at_589_nm": 0.217, "abbe_number": null, "onset_of_direct_absorption_at_1_per_μm_eV": 1.03, "onset_above_band_gap_eV": 0.1, "onset_of_direct_absorption_at_10_per_μm_eV": 1.97, "direct_absorption_at_589_nm_per_μm": 13, "efficiency_of_an_ideal_solar_cell_0.5_μm_thick_by_direct_absorption_percent": 28.1}, "ground_state": {"method": "r²SCAN", "program": "dft", "energy_above_hull_meV_per_atom": 1, "magnetic_order": "none"}, "notes_on_the_results": {"notes": ["Every transition is moved up by 0.62 eV, which without the coupling would make the least direct gap 1.50 eV, as in HSE06. The coupling narrows r²SCAN's least direct gap by 0.57 eV, to 0.31 eV, which the shift makes 0.93 eV. It narrows r²SCAN's band gap by 0.57 eV, and the same change turns the 1.50 eV in HSE06 into 0.93 eV.", "The polarisations' onsets lie close together: their spread, from where one reaches 1 per μm to where all do, is 0.05 eV.", "Up to 8 eV, the mean ε₂, smoothed, has a peak of 13 at 3.4 eV.", "Light of 589 nm lies above the direct gap, so the index there is the real part of a complex one, which we haven't tested and which can change fast with the wavelength. The mean index rises by 0.2001 from 656 to 486 nm, for an Abbe number of 14.8, which doesn't count, since the crystal absorbs at or near those wavelengths.", "Sunlight (AM1.5G) offers 51.9 mA/cm² above the band gap of 0.93 eV, of which a film 500 nm thick on a mirror, with no reflection at its front, absorbs 47.9. With only the radiative loss of a perfect absorber with that gap, a film's efficiency would be 28.1%. That is as uncertain as the absorption near the edge.", "Without the coupling, by the same functional and shift, absorption would reach 1 per μm at 1.67 eV, which is 0.17 eV above its band gap of 1.50 eV; at 589 nm the absorption would be 2.3 per μm and the index 3.60; a film's efficiency would be 25.4%.", "The shift exceeds the unshifted direct gap with the coupling, so the strength of the absorption near the edge is uncertain. The coupling could be strong enough here to have inverted the bands, which this crystal's symmetry wouldn't show. If it has, this isn't an ordinary insulator's spectrum.", "HSE06's own gap with the coupling is 0.77 eV, where this spectrum takes 0.93."]}, "run_times": {"this_property": ["r²SCAN single point (16 atoms, 24 k-points): 19 s on 4 vCPUs (AMD EPYC).", "HSE06 single point with band energies (16 atoms, 40 k-points, bands at 2 k-points): 36 s on 32 vCPUs (AMD EPYC).", "r²SCAN+SOC single point with band energies (16 atoms, 48 k-points, with a search for the band edges over many further k-points): 47 s on 16 vCPUs (AMD EPYC).", "r²SCAN+SOC ground state and band symmetries (16 atoms, 72 k-points): 2.4 min on 16 vCPUs (AMD EPYC).", "r²SCAN+SOC single point with independent-particle optics (16 atoms, 225 k-points, 1,800-point k-mesh for the optics, 146 empty bands): 83 min on 32 vCPUs (AMD EPYC).", "r²SCAN single point with independent-particle optics (16 atoms, 225 k-points, 1,800-point k-mesh for the optics, 73 empty bands): 9.6 min on 16 vCPUs (AMD EPYC).", "r²SCAN single point with independent-particle optics (16 atoms, 80 k-points, 73 empty bands): 15 min on 4 vCPUs (AMD EPYC).", "Together these used 49 vCPU-hours."]}}